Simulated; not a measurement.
{"formula": "SrNi2Cu3", "space_group": "Cmcm", "property": "relaxed structure and formation energy", "method": {"name": "r²SCAN", "program": "dft", "known_error": "On alloys and other crystals with few anions or none in our tests, it missed measured formation enthalpies by 0.05 eV per atom and volumes by 1.5% on average. Its competing phases and elements may have used any of our builds. Put on one zero, their energies agreed within 0.13 meV per atom in nine of ten, but about one magnetic run in fifty ended in another state."}, "notes": ["A learned potential took the relaxation's first steps, and DFT finished it. No distortion of lower symmetry was looked for, except any that an order of spins or orbitals brings, so the crystal may be unstable against one.", "The hull is built from a list of measured and predicted phases of these elements, in the same method. Most of those were relaxed by a learned potential and then loosely by DFT, which in a few left the potential's cell as it was.", "In our tests the cohesive energies of 22 transition metals missed by 0.4 eV per atom on average, and a compound carries its elements' errors in proportion.", "The states at the Fermi level are averaged over about 0.1 eV.", "A label such as Cu1 counts that element's sites, in the structure's order.", "The formation energy is relative to fcc Sr (ferromagnetic in r²SCAN, unlike the real metal; the moments lower that metal by about 8 meV per Sr atom), ferromagnetic fcc Ni and fcc Cu."], "values": {"formation_energy_eV_per_atom": -0.017, "energy_above_hull_meV_per_atom": 27, "cohesive_energy_eV_per_atom": 3.81, "band_gap_eV": 0.0, "states_at_fermi_level_per_eV_per_atom": 0.69, "unenhanced_sommerfeld_coefficient_mJ_per_K2_per_mol_of_atoms": 1.63, "density_g_per_cm3": 6.97, "volume_Å3_per_atom": 15.72, "magnetic_order": "none", "dimensions_of_bonding": 3, "is_polar": false, "nearest_neighbours_Å": {"Ni–Cu": 2.41, "Sr–Cu": 3.0}, "neighbours": {"Sr": "11 Cu (9 at 3.00 to 3.16 and 2 at 3.85 Å), 8 Ni (4 at 3.41 and 4 at 3.49 Å) and 2 Sr at 3.74 Å", "Ni": "6 Cu (2 at 2.41, 2 at 2.42 and 2 at 2.43 Å), 2 Ni at 2.42 Å and 4 Sr (2 at 3.41 and 2 at 3.49 Å) [distorted icosahedron]", "Cu1": "4 Ni at 2.43 Å, 4 Cu (2 at 2.51 and 2 at 2.65 Å) and 3 Sr (1 at 3.09 and 2 at 3.15 Å)", "Cu2": "4 Ni (2 at 2.41 and 2 at 2.42 Å), 3 Cu (1 at 2.51 and 2 at 2.61 Å) and 4 Sr (1 at 3.00, 2 at 3.16 and 1 at 3.85 Å) [1 more Cu at 3.79 Å]"}, "lowest_mixture_of_other_formulas": [{"formula": "SrNiCu12", "space_group": "Fm-3c", "share_of_atoms": 0.583, "formation_energy_eV_per_atom": -0.049, "structure_is_by_analogy": true}, {"formula": "Sr2Ni3", "space_group": "P-3m1", "share_of_atoms": 0.312, "formation_energy_eV_per_atom": -0.048, "structure_is_from": "OQMD"}, {"formula": "Ni", "share_of_atoms": 0.104}], "energy_above_that_mixture_meV_per_atom": 27}, "structure": {"cell": {"a": 9.778, "b": 7.967, "c": 4.843}, "sites": [["Sr", "4c", 0, 0.1791, 0.25], ["Ni", "8e", 0.2913, 0, 0], ["Cu", "4c", 0, 0.5673, 0.25], ["Cu", "8g", 0.2015, 0.7635, 0.25]], "relaxed_in": "r²SCAN", "before_relaxation": {"source": "a calculated one from the Alexandria database", "space_group": "Cmcm", "cell": {"a": 9.804, "b": 8.045, "c": 4.938}, "sites": [["Sr", "4c", 0, 0.1794, 0.25], ["Ni", "8e", 0.2896, 0, 0], ["Cu", "4c", 0, 0.5663, 0.25], ["Cu", "8g", 0.1996, 0.7644, 0.25]]}}, "notes_on_the_results": {"notes": ["Another structure of this formula, one from OQMD in space group P6/mmm, lies 10 meV per atom above the crystal.", "No lower state came from starting with parallel or opposed spins. The first, coarse run had moments, which died in the relaxation."]}, "run_times": {"relaxation_and_ground_state": ["The learned potential PET-OMat, first guess at the structure, which DFT may not use (12 atoms): 14 s on 4 vCPUs (AMD EPYC).", "r²SCAN single point, 7 runs (12 atoms): from 29 s (180 k-points, light settings) to 55 s (180 k-points, spin-polarised, light settings) on 4 vCPUs (Intel Xeon), summing to 5.0 min.", "r²SCAN single point, 4 runs: from 13 s (12 atoms, 480 k-points) to 35 s (24 atoms, 90 k-points, spin-polarised, light settings) on 16 vCPUs (Intel Xeon), summing to 88 s.", "r²SCAN relaxation, 3 runs (12 atoms): from 16 s to 38 s (both of those: 200 k-points, spin-polarised, 5 steps) on 16 vCPUs, summing to 72 s.", "r²SCAN single point with band energies (12 atoms, 240 k-points, bands at 222 k-points): 18 s on 16 vCPUs (Intel Xeon).", "Together these used 68 vCPU-minutes."]}}